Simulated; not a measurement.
{"formula": "C12H10Cl2Cu2N2", "space_group": "P2_1/c", "property": "Bader charges", "method": {"name": "r²SCAN+rVV10, with Bader's analysis of the density", "program": "our DFT code", "known_error": "In our tests on over 100 crystals, our DFT code's and VASP's mean charges of an element differed by 0.01 e in the median, and by about 0.3 e at most, in perchlorates, where our DFT code's match a calculation with all the electrons."}, "notes": ["Sites are numbered by element in the order of the structure's list, and are given only where an element's atoms differ by 0.05 e or more.", "A Bader charge is not an oxidation state: in a salt it's usually smaller, and in an alloy it also counts how the atoms share the space.", "Our own script averages the atoms' charges, and gives any maximum of the density on a bond between two like atoms of a non-metal or metalloid to those atoms.", "The remaining notes are on the crystal's structure and ground state.", "r²SCAN binds monovalent Cu in halides too weakly against divalent Cu and the metal, by 0.3 to 0.5 eV for each Cu atom in our tests against measurement. So it makes the real CuCl, CuBr and CuI unstable, and halides with less Cu too stable.", "r²SCAN+rVV10 puts Cu's and Ag's filled d levels too high, so such a compound's gap is typically 0.6 to 1.1 eV too narrow, and can close."], "structure": {"cell": {"a": 3.643, "b": 14.876, "c": 10.673, "beta": 93.97}, "sites": [["N", "4e", 0.1864, 0.1884, 0.4773], ["H", "4e", 0.0985, 0.7076, 0.1943], ["H", "4e", 0.1564, 0.6281, 0.6738], ["H", "4e", 0.2311, 0.0075, 0.1259], ["H", "4e", 0.42, 0.1508, 0.1902], ["H", "4e", 0.4623, 0.1839, 0.6523], ["Cu", "4e", 0.2415, 0.0601, 0.4479], ["C", "4e", 0.0152, 0.2418, 0.3892], ["C", "4e", 0.0182, 0.6665, 0.5983], ["C", "4e", 0.0935, 0.0296, 0.0378], ["C", "4e", 0.125, 0.1246, 0.0124], ["C", "4e", 0.3031, 0.1803, 0.1034], ["C", "4e", 0.3279, 0.2284, 0.583], ["Cl", "4e", 0.2951, 0.5013, 0.1628]], "relaxed_in": "r²SCAN+rVV10", "starting_structure": "a measured one from the Crystallography Open Database"}, "values": {"mean_charges_e": {"N": -1.31, "H": 0.08, "Cu": 0.66, "C": 0.16, "Cl": -0.67}, "charges_of_unlike_sites_e": {"C1": 0.5, "C2": -0.02, "C3": -0.02, "C4": 0.01, "C5": -0.04, "C6": 0.51}, "mean_basin_volumes_Å3": {"N": 12.9, "H": 5.9, "Cu": 13.7, "C": 10.0, "Cl": 27.7}}, "ground_state": {"method": "r²SCAN+rVV10", "program": "our DFT code", "energy_above_hull_meV_per_atom": 240, "magnetic_order": "none"}, "notes_on_the_results": {"notes": ["The remaining notes are on the crystal's structure and ground state.", "Its volume ends 6% smaller than in the measured structure from which it began. The calculation leaves out thermal and zero-point expansion."]}, "run_times": {"this_property": ["Our DFT code, r²SCAN+rVV10 single point with Bader charges (56 atoms, 72 k-points): 39 s on 16 vCPUs (AMD EPYC)."]}}